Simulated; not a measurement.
{"formula": "Ag3Ga3SiSe8", "space_group": "P-4", "property": "Seebeck coefficient against doping and temperature", "of": {"carriers": "electrons"}, "method": {"name": "Boltzmann equation at a constant relaxation time, on HSE06's bands with spin–orbit coupling, as our own script fitted them to its levels and r²SCAN's", "program": "The DFT code and BoltzTraP2 26.3.1", "known_error": "In our only tests with gaps over 1 eV in r²SCAN, on three oxides and TiCoSb, whose gaps reach 2.2 eV, it fell short of all 14 measured coefficients, typically by a third. Our checks add no k-points between the lines that a note describes, so a value can occasionally be off by several times what they show, above all where many bands cross near an edge, as in a supercell."}, "notes": ["Each mass is that of one parabolic band with as many electrons and the same conductivity or Seebeck coefficient.", "The values without an axis are for grains of all orientations side by side.", "While one sign of carrier conducts, the coefficient depends on how the relaxation time changes with energy, and not on its length. The second set of values has scattering in proportion to the density of states, which in doped crystals missed measurements by more, nearly always falling short, and sometimes had the wrong sign.", "The highest power factor is sought among the dopings of 10¹⁷ to 10²¹ per cm³ that give the coefficient the carriers' own sign, and leave the Fermi level within 0.5 eV of the gap.", "Doping only moves the Fermi level in the static crystal's bands, which is crude at 10²¹ per cm³. Phonon drag and polarons are left out, and whether the crystal can be so doped or so heated isn't calculated.", "The remaining notes are on the crystal's structure and ground state.", "r²SCAN+rVV10 puts Cu's and Ag's filled d levels too high, so such a compound's gap is typically 0.6 to 1.1 eV too narrow, and can close."], "caution": "Some of these results are doubtful; see the notes after them.", "structure": {"cell": {"a": 5.967, "c": 10.415}, "sites": [["Ag", "1a", 0, 0, 0], ["Ag", "2g", 0, 0.5, 0.2648], ["Ga", "1c", 0.5, 0.5, 0], ["Ga", "2g", 0, 0.5, 0.7375], ["Si", "1b", 0, 0, 0.5], ["Se", "4h", 0.2226, 0.2548, 0.6032], ["Se", "4h", 0.2504, 0.7192, 0.8683]], "relaxed_in": "r²SCAN+rVV10", "starting_structure": "a guess, made by putting other elements into another crystal's structure, and relaxing or resizing it with learned potentials"}, "values": {"net_doping_per_cm3": [1e+18, 1e+19, 1e+20, 1e+21], "seebeck_coefficient_microvolt_per_K": {"300 K": [-268, -103, -27, null], "600 K": [-359, -174, -54, null], "900 K": [-415, -224, -81, null]}, "seebeck_coefficient_with_scattering_by_density_of_states_microvolt_per_K": {"300 K": [-221, -67, -6, null], "600 K": [-304, -124, -14, null], "900 K": [-355, -166, -25, null]}, "seebeck_coefficient_by_axis_microvolt_per_K": {"a": {"300 K": [-268, -104, -28, null], "600 K": [-359, -175, -56, null], "900 K": [-416, -226, -84, null]}, "c": {"300 K": [-267, -102, -26, null], "600 K": [-357, -173, -50, null], "900 K": [-411, -221, -73, null]}}, "conductivity_over_relaxation_time_1e18_per_ohm_m_s": {"300 K": [0.16, 1.5, 11, null], "600 K": [0.15, 1.4, 10, null], "900 K": [0.13, 1.3, 10, null]}, "conductivity_over_relaxation_time_by_axis_1e18_per_ohm_m_s": {"a": {"300 K": [0.17, 1.6, 12, null], "600 K": [0.16, 1.5, 11, null], "900 K": [0.14, 1.4, 11, null]}, "c": {"300 K": [0.14, 1.3, 8.9, null], "600 K": [0.13, 1.2, 8.6, null], "900 K": [0.11, 1.1, 8.1, null]}}, "fermi_level_above_the_conduction_band_bottom_eV": {"300 K": [-0.01, 0.09, 0.37, null], "600 K": [-0.08, 0.06, 0.36, null], "900 K": [-0.18, 0.02, 0.34, null]}, "conductivity_mass_in_electron_masses": {"300 K": [0.18, 0.19, 0.26, null], "600 K": [0.19, 0.2, 0.27, null], "900 K": [0.21, 0.22, 0.28, null]}, "seebeck_mass_in_electron_masses": {"300 K": [0.17, 0.17, 0.2, null], "600 K": [0.17, 0.18, 0.2, null], "900 K": [0.18, 0.18, 0.2, null]}, "highest_power_factor_over_relaxation_time_1e10_W_per_m_K2_s": {"300 K": 1.6, "600 K": 4.4, "900 K": 7.7}, "doping_at_that_power_factor_per_cm3": {"300 K": 6e+18, "600 K": 2e+19, "900 K": 3e+19}, "seebeck_coefficient_at_that_power_factor_microvolt_per_K": {"300 K": -136, "600 K": -138, "900 K": -142}, "gap_of_these_bands_eV": 2.02}, "ground_state": {"method": "r²SCAN+rVV10", "program": "dft", "energy_above_hull_meV_per_atom": 3, "magnetic_order": "none"}, "notes_on_the_results": {"notes": ["The bands are r²SCAN's, corrected by a fit to HSE06's own levels at 36 k-points. Near the edges the fit misses a point that is left out of it by about 3 meV, on average.", "The bands have a gap of 2.02 eV, against a gap of 1.48 eV in r²SCAN with spin–orbit coupling.", "Within 0.3 eV of their bottom, the conduction bands have minima at Γ (one valley).", "The sums count the calculated bands' states within 1.2 eV of the band edges, with BoltzTraP2's limit on the Fermi function's argument (fd._FD_XMAX) set to 60. For the second set, our script finds the mean squared velocity at each energy in bins of 0.005 meV, on up to eight randomly shifted k-meshes.", "BoltzTraP2 interpolated the bands from 867 k-points that symmetry leaves distinct, and misses further points near the edges by about 1 meV. The crystal's lattice planes lie up to 10.4 Å apart, so each k-point near a band edge was put on a line of 16 across the zone, at right angles to those planes. As a check, the sums were repeated with lines of half as many, and with a Fourier series that is smoother from one line to the next, each time with other random shifts. That changes the given tables of Seebeck coefficients and conductivities by 1% or less, with a coefficient's size taken as at least 86 μV/K and at most 500.", "A null Seebeck coefficient at one doping is where the Fermi level would lie over 0.5 eV beyond the gap, which wasn't calculated."]}, "run_times": {"this_property": ["r²SCAN single point, 2 runs (15 atoms): 15 s (36 k-points) and 30 s (100 k-points) on 4 vCPUs (AMD EPYC).", "r²SCAN single point with band energies (15 atoms, 36 k-points, bands at 49 k-points): 17 s on 16 vCPUs (AMD EPYC).", "r²SCAN single point with band energies, 2 runs (15 atoms, 36 k-points): 24 s (bands at 10 k-points) and 25 s (bands at 13 k-points) on 4 vCPUs (AMD EPYC).", "r²SCAN+SOC single point with band energies, 10 runs (15 atoms, 36 k-points): from 10 s (bands at 4 k-points) to 2.2 min (bands at 59 k-points) on 16 vCPUs, summing to 12 min.", "Gaussian-process model of a hybrid's correction to the bands, 3 runs: 2 to 3 s each on 4 vCPUs (Intel Xeon), summing to 7 s.", "HSE06+SOC single point with band energies, 5 runs (15 atoms, 18 k-points, bands at 6 k-points, light settings): 2.6 to 4.8 min each on 32 vCPUs (Intel Xeon), summing to 18 min.", "r²SCAN+SOC single point with band energies, 9 runs (15 atoms, 36 k-points, bands at 64 k-points): 1.9 to 3.2 min each on 16 vCPUs (Intel Xeon), summing to 23 min.", "BoltzTraP2, band interpolation and Boltzmann transport, 3 runs (15 atoms, 24 bands): from 32 s to 42 s (both of those: 867 irreducible k-points) on 4 vCPUs (AMD EPYC), summing to 1.8 min.", "BoltzTraP2, band interpolation and search for valleys (15 atoms, 24 bands, 297 irreducible k-points): 8 s on 4 vCPUs (AMD EPYC).", "Together these used 19 vCPU-hours."]}}